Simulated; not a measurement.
{"formula": "Cu2Ga2Se3S", "space_group": "C2", "property": "core-level shift in X-ray photoemission", "of": {"line": "Cu 2p", "reference": "copper, in space group 225"}, "method": {"name": "r²SCAN without spin–orbit coupling, with a core electron taken out of one atom in a supercell of 48 atoms, and the valence electrons relaxed (ΔSCF). Our own script subtracts the reference crystal's result", "program": "VASP 6.6.1, with our DFT code and pydefect 0.10.1 for a charged supercell's images", "known_error": "In our tests on 31 lines of mostly covalent crystals with a gap and no oxygen or halogen, it missed the measured shifts by 0.3 eV on average, usually too high, and by about 0.9 in diamond, AlN and ZnS, while in ionic oxides most shifts were about 1 eV too high."}, "notes": ["The hole leaves the supercell charged. The screening part includes a correction of +0.23 eV for its periodic images, with the electrons' permittivity of 8.8 to 9.0 that our DFT code gives in r²SCAN.", "Counted from the valence band's top, as the known error's measurements of such crystals are too, a shift tells as much of that top as of the atom's charge. Counted from the Fermi level, as most spectra are, the line would lie higher by up to that top's real distance from the conduction band. The top is r²SCAN's, whose error differs between kinds of state, so a small shift between two crystals with unlike tops may be the functional's.", "A positive shift is a higher binding energy than the reference's. The initial-state part is from the level's depth in the ground state, and the screening part is positive where the hole is screened less well than in the reference. Satellites, vibrations and surfaces are left out.", "The level's depth is from the crystal's own cell, and the screening part from two runs of the supercell with the same settings, with the hole and without. There the hole's atom is a species of its own, and the others may have softer PAW files.", "The reference was calculated at its measured structure.", "The remaining notes are on the crystal's structure and ground state.", "r²SCAN puts Cu's and Ag's filled d levels too high, so such a compound's gap is typically 0.6 to 1.1 eV too narrow, and can close."], "structure": {"cell": {"a": 12.236, "b": 5.542, "c": 5.526, "beta": 116.53}, "sites": [["Cu", "4c", 0.1177, 0, 0.8518], ["Ga", "4c", 0.1232, 0.4804, 0.3787], ["Se", "2a", 0, 0.7396, 0], ["Se", "4c", 0.2502, 0.735, 0.7568], ["S", "2b", 0, 0.2409, 0.5]], "relaxed_in": "r²SCAN", "starting_structure": "a calculated one from the Open Quantum Materials Database"}, "values": {"binding_energy_from_the_valence_band_top_eV": 932.39, "binding_energy_shift_eV": -0.31, "initial_state_part_eV": -1.35, "screening_part_eV": 1.04, "counted_from": "the valence band's top", "reference_counted_from": "the Fermi level"}, "ground_state": {"method": "r²SCAN", "program": "our DFT code", "energy_above_hull_meV_per_atom": 4, "magnetic_order": "none"}, "run_times": {"this_property": ["Our DFT code, r²SCAN DFPT permittivity and Born charges with their ground state (8 atoms, 200 k-points, further k-points of its own for the field's response): 97 s on 16 vCPUs (AMD EPYC).", "pydefect, image-charge correction: 1 s on 4 vCPUs (Intel Xeon).", "Its runs, timed or not, include those on its reference."]}}